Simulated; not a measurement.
{"material": "amorphous Nb₅₀Ti₅₀ oxide", "family": "optical oxide films and glasses", "design": {"base": "Ti", "second": "Nb", "second_percent": 50, "third": null, "third_percent": 0, "fourth": null, "fourth_percent": 0}, "nominal_atomic_percent": {"Nb": 15.38, "O": 69.23, "Ti": 15.38}, "method": "One cell of this glass, which learned potentials quenched from the melt and DFT then relaxed. One cell's values scatter about the glass's. Springs kept the hot anions from pairing. So fast a quench leaves more disorder than a real glass has, and the composition may really crystallise or unmix. VASP then calculated the cells in r²SCAN+rVV10 at one k-point, without spin. A cell counts as relaxed if no force is over 0.15 eV/Å. A learned potential proposes how the ions follow a strain or a field, and directions in which it slides are pinned. That can leave one cell's modulus a fifth too high. The moduli are Voigt's averages, an upper bound. Neighbours are counted within 1.32 times the cation's usual distance to its three nearest anions, and their means are over the cations. The mean bond length averages each kind of bond's median. The formation energy is from the elements' crystals and molecules, whose runs had their own cutoff and k-meshes, with no correction. The electrons' responses are plain r²SCAN's. The spectrum is of independent electrons on a finer mesh, with the empty bands raised by HSE06's shift. Tauc's line is fitted where α is 30,000 to 200,000 per cm, and no gap is given where it ends well below the cells' lowest transitions. The index is at 633 nm, from ε∞ in a finite field, with that spectrum's dispersion.", "check_against_measurements": {"summary": "Against measurements on dense films and bulk glasses of oxides and oxynitrides, this method's mean error, and its root-mean-square error in a change, were: density 1% low and 5% (45 cases); Young's modulus 18% low and 21% (29 cases); index 1% high and 3% (34 cases); dielectric constant κ 3% low and 37% (76 cases); Tauc gap 13% low and 23% (31 cases, and 1 with no value). Over amorphous materials of all sorts, they were 1% high and 2% for 50 bond lengths, and 1% high and 13% for 53 coordination numbers. No formation energy or thermal conductivity was compared.", "properties": {"density": {"bar": "met", "least_change_taken_as_resolved": "12%"}, "Young's modulus": {"bar": "missed, with an error in a change of 21% (23% among films), against a bar of 11% and 64% for predicting no change", "least_change_taken_as_resolved": "26%"}, "refractive index": {"bar": "missed, with an error in a change of 4.1% among films, against a bar of 3.5% and 19% for predicting no change", "least_change_taken_as_resolved": "7%"}, "dielectric constant κ": {"bar": "missed, with an error in a change of 37% (45% among films), against a bar of 15% and 90% for predicting no change", "least_change_taken_as_resolved": "57%"}, "Tauc gap": {"bar": "missed, with an error in a change of 23%, against a bar of 9% and 39% for predicting no change", "least_change_taken_as_resolved": "26%"}, "mean bond length": {"bar": "missed, with an error in a change of 2.7% among films, against a bar of 2% and 22% for predicting no change", "least_change_taken_as_resolved": "4%"}, "mean coordination number": {"bar": "missed, with an error in a change of 13% (15% among films), against a bar of 10% and 69% for predicting no change", "least_change_taken_as_resolved": "17%"}}}, "atoms_in_the_cell": {"Nb": 16, "O": 72, "Ti": 16}, "density_g_per_cm3": 4.393, "youngs_modulus_gpa": 100.181, "mean_coordination": 5.625, "mean_bond_length_angstrom": 1.944, "formation_energy_ev_per_atom": -3.051, "bulk_modulus_gpa": 76.342, "shear_modulus_gpa": 39.094, "failures": [], "structure_from_the_learned_potential": {"cubic_cell_side_angstrom": 10.874, "positions_angstrom": {"Nb": [[1.503, 5.796, 1.618], [0.136, 8.51, 5.345], [4.581, 5.221, 3.951], [6.313, 0.417, 6.664], [0.3, 10.03, 8.279], [6.898, 8.16, 0.247], [10.025, 0.46, 0.625], [9.035, 5.989, 10.219], [1.425, 6.678, 8.708], [0.729, 3.256, 9.551], [6.647, 1.195, 10.068], [0.462, 2.2, 6.392], [8.467, 3.666, 8.155], [7.944, 5.132, 2.192], [1.889, 10.694, 2.916], [10.745, 3.019, 3.451]], "O": [[1.344, 4.128, 0.64], [0.056, 1.951, 10.813], [0.919, 4.868, 3.166], [3.232, 0.797, 1.456], [9.303, 4.146, 3.168], [7.356, 7.054, 6.59], [0.992, 10.396, 0.998], [8.171, 0.823, 0.368], [3.487, 9.022, 0.082], [4.881, 5.701, 7.51], [0.945, 8.556, 9.641], [3.843, 3.311, 3.715], [4.614, 0.729, 9.921], [5.812, 4.677, 5.146], [6.341, 9.904, 10.847], [0.42, 3.912, 5.286], [6.794, 9.946, 5.717], [0.695, 10.109, 4.152], [9.801, 4.157, 9.822], [8.423, 4.322, 6.121], [0.663, 7.446, 1.392], [5.939, 1.246, 1.211], [2.97, 5.376, 5.008], [8.493, 7.88, 10.191], [5.403, 1.874, 5.556], [4.279, 0.17, 7.259], [7.824, 6.171, 3.781], [10.405, 8.673, 7.259], [2.527, 2.314, 10.23], [7.789, 1.68, 6.361], [5.779, 7.716, 9.28], [5.03, 9.644, 2.362], [1.666, 4.808, 8.962], [4.859, 7.17, 3.916], [3.176, 6.179, 2.29], [6.766, 0.133, 8.512], [2.198, 10.547, 8.608], [3.961, 2.87, 7.998], [7.508, 8.267, 2.012], [5.824, 5.041, 2.383], [10.705, 0.482, 7.017], [1.336, 1.98, 2.625], [6.539, 3.528, 7.525], [2.228, 2.044, 5.831], [10.466, 6.53, 9.096], [9.334, 8.89, 4.573], [10.075, 10.551, 9.705], [4.091, 3.536, 1.187], [7.5, 0.173, 3.193], [9.558, 1.798, 2.207], [10.357, 1.741, 4.765], [3.312, 0.338, 4.033], [1.796, 9.285, 6.379], [9.603, 9.95, 1.93], [7.815, 5.302, 8.861], [1.226, 7.394, 4.334], [7.419, 3.497, 1.254], [7.21, 5.933, 0.442], [5.883, 3.053, 10.032], [2.38, 6.636, 10.629], [1.42, 6.435, 6.885], [3.154, 7.811, 8.537], [10.362, 3.281, 7.702], [8.111, 2.197, 9.16], [9.54, 5.722, 1.168], [5.144, 7.377, 0.923], [10.14, 6.578, 5.546], [4.695, 8.445, 6.588], [7.216, 2.77, 3.746], [4.751, 5.322, 10.111], [2.537, 8.974, 2.5], [1.456, 2.084, 8.212]], "Ti": [[8.37, 9.488, 3.116], [2.612, 2.578, 1.124], [4.73, 10.728, 0.936], [4.232, 8.016, 2.482], [3.728, 1.935, 4.798], [6.975, 3.1, 5.5], [3.298, 9.363, 7.319], [3.321, 1.281, 8.692], [8.415, 6.096, 5.504], [5.604, 4.332, 0.565], [5.756, 7.257, 7.432], [1.222, 5.679, 5.14], [7.609, 1.74, 2.276], [5.107, 4.145, 8.481], [4.109, 7.277, 10.164], [1.665, 8.734, 0.448]]}}, "structure_relaxed_by_dft": {"cubic_cell_side_angstrom": 10.877, "positions_angstrom": {"Nb": [[1.482, 5.804, 1.62], [0.11, 8.522, 5.338], [4.577, 5.217, 3.947], [6.309, 0.4, 6.668], [0.296, 10.033, 8.255], [6.882, 8.16, 0.246], [10.039, 0.46, 0.613], [9.025, 5.999, 10.222], [1.427, 6.689, 8.705], [0.731, 3.277, 9.563], [6.66, 1.199, 10.061], [0.486, 2.223, 6.401], [8.479, 3.671, 8.159], [7.953, 5.153, 2.198], [1.89, 10.708, 2.926], [10.736, 3.009, 3.449]], "O": [[1.345, 4.136, 0.644], [0.055, 1.959, 10.812], [0.894, 4.874, 3.17], [3.253, 0.804, 1.469], [9.287, 4.123, 3.155], [7.358, 7.063, 6.613], [1.001, 10.422, 1.001], [8.173, 0.848, 0.361], [3.498, 9.035, 0.09], [4.881, 5.717, 7.519], [0.949, 8.564, 9.621], [3.822, 3.314, 3.677], [4.629, 0.74, 9.934], [5.8, 4.673, 5.152], [6.362, 9.927, 10.856], [0.423, 3.911, 5.305], [6.782, 9.924, 5.729], [0.7, 10.116, 4.174], [9.803, 4.168, 9.835], [8.428, 4.313, 6.13], [0.668, 7.472, 1.39], [5.945, 1.256, 1.219], [2.967, 5.375, 5.009], [8.487, 7.892, 10.207], [5.401, 1.881, 5.57], [4.276, 0.178, 7.269], [7.838, 6.159, 3.806], [10.378, 8.673, 7.246], [2.526, 2.303, 10.246], [7.791, 1.668, 6.345], [5.779, 7.731, 9.292], [5.055, 9.634, 2.354], [1.676, 4.812, 8.963], [4.85, 7.167, 3.918], [3.158, 6.167, 2.29], [6.771, 0.13, 8.514], [2.204, 10.555, 8.628], [3.982, 2.867, 8.001], [7.501, 8.204, 2.017], [5.833, 5.053, 2.385], [10.735, 0.484, 7.0], [1.339, 1.973, 2.631], [6.543, 3.52, 7.531], [2.258, 2.054, 5.848], [10.476, 6.522, 9.108], [9.323, 8.872, 4.538], [10.084, 10.558, 9.7], [4.099, 3.547, 1.156], [7.497, 0.148, 3.173], [9.57, 1.767, 2.208], [10.364, 1.745, 4.774], [3.316, 0.352, 4.035], [1.775, 9.272, 6.43], [9.585, 9.915, 1.878], [7.8, 5.304, 8.866], [1.218, 7.406, 4.333], [7.433, 3.513, 1.271], [7.206, 5.921, 0.427], [5.916, 3.074, 10.035], [2.372, 6.649, 10.637], [1.413, 6.437, 6.884], [3.167, 7.801, 8.55], [10.374, 3.283, 7.722], [8.12, 2.185, 9.137], [9.553, 5.745, 1.165], [5.128, 7.353, 0.922], [10.143, 6.57, 5.545], [4.691, 8.463, 6.597], [7.201, 2.744, 3.748], [4.759, 5.33, 10.103], [2.539, 8.988, 2.503], [1.465, 2.086, 8.216]], "Ti": [[8.359, 9.465, 3.079], [2.63, 2.575, 1.139], [4.736, 10.729, 0.929], [4.229, 8.028, 2.488], [3.739, 1.951, 4.794], [6.975, 3.087, 5.497], [3.299, 9.375, 7.339], [3.309, 1.292, 8.702], [8.416, 6.091, 5.528], [5.628, 4.345, 0.569], [5.753, 7.272, 7.44], [1.216, 5.685, 5.136], [7.602, 1.726, 2.265], [5.121, 4.151, 8.483], [4.109, 7.254, 10.172], [1.668, 8.749, 0.433]]}}, "run_times": ["melt and quench on the learned potential PET-MAD-S 1.6 (with VASP's single points, to correct its pressure), 6 runs (104 atoms): 4,145 to 6,263 s each on 4 vCPUs (AMD EPYC, Intel Xeon).", "r²SCAN+rVV10 relaxation in VASP, 6 runs (104 atoms): 454 to 1,644 s each on 16 vCPUs (AMD EPYC, Intel Xeon).", "r²SCAN response to a field in VASP, 4 runs (104 atoms): 1,837 to 4,402 s each on 16 vCPUs (AMD EPYC, Intel Xeon).", "r²SCAN response to a field in VASP (again, by damped steps, as the Born charges had missed their sum rule) (104 atoms): 4,666 s on 16 vCPUs (AMD EPYC).", "r²SCAN+rVV10 force constants in VASP, 4 runs (104 atoms): 670 to 1,038 s each on 16 vCPUs (AMD EPYC, Intel Xeon).", "r²SCAN+rVV10 elastic constants in VASP, 6 runs (104 atoms): 879 to 4,014 s each on 16 vCPUs (AMD EPYC, Intel Xeon).", "HSE06 levels in VASP, 4 runs (104 atoms): 205 to 499 s each on 16 vCPUs (AMD EPYC, Intel Xeon).", "r²SCAN optical spectrum in VASP, 4 runs (104 atoms): 530 to 1,083 s each on 16 vCPUs (AMD EPYC, Intel Xeon)."]}